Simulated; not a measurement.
{"formula": "Ba3BiIr2O9", "space_group": "C2/c", "property": "refractive index and optical absorption", "method": {"name": "r²SCAN by independent particles, moved to HSE06's gap, without excitons, local fields, phonons or spin–orbit coupling", "program": "dft"}, "notes": ["Coordinates of k are in the reciprocal axes of the conventional cell.", "The remaining notes are on the crystal's structure and ground state.", "r²SCAN can choose the wrong magnetic order, or give one to a crystal that really has none."], "caution": "Some of these results are doubtful; see the notes after them.", "values": {"refractive_index_at_589_nm": null, "onset_of_direct_absorption_at_1_per_μm_eV": null}, "structure": {"cell": {"a": 5.988, "b": 10.214, "c": 14.777, "beta": 92.25}, "sites": [["Ba", "4e", 0, 0.0056, 0.25], ["Ba", "8f", 0.0077, 0.3338, 0.5931], ["Bi", "4a", 0, 0, 0], ["Ir", "8f", 0.0158, 0.3354, 0.1665], ["O", "4e", 0, 0.4931, 0.25], ["O", "8f", 0.0384, 0.1735, 0.0955], ["O", "8f", 0.1948, 0.4039, 0.4277], ["O", "8f", 0.232, 0.0928, 0.9], ["O", "8f", 0.2422, 0.2676, 0.2619]], "relaxed_in": "r²SCAN", "starting_structure": "a measured one from the Crystallography Open Database"}, "ground_state": {"method": "r²SCAN", "program": "dft", "energy_above_hull_meV_per_atom": 7, "magnetic_order": "antiferromagnetic"}, "notes_on_the_results": {"notes": ["The unshifted direct gap is under 0.15 eV. The dipoles grow as one over that gap, and a shift doesn't shrink them, so the absorption near the edge can be far too high. So none of the figures in these notes is given as a value.", "Optical spectrum by independent particles, in the DFT code with r²SCAN, without excitons, local fields, phonons or spin–orbit coupling. Every transition is moved up by 0.79 eV, which makes the least direct gap 0.90 eV, as in HSE06. The band gap in HSE06 is 0.65 eV, and without phonons nothing is absorbed between the two.", "The transition across r²SCAN's least direct gap, at a point near k = (0.4, 0, 0.08), is weak: its Kane energy 2|p|²/m is 0.08 eV, as a mean over polarisations. No transition at that point up to 3.0 eV higher has a mean Kane energy of 1 eV. But absorption is strong just above that gap, from transitions at other k-points, so this one doesn't describe the edge, which is given no Kane energy.", "Averaged over polarisations, absorption reaches 1 per μm (10⁴ cm⁻¹) at 0.90 eV, which is 0.25 eV above the band gap of 0.65 eV, and 10 per μm at 0.90 eV. At 589 nm (2.10 eV) it is 6.3 per μm.", "Some polarisation reaches 1 per μm at 0.90 eV, and at 0.99 eV all of them do, a spread of 0.09 eV. The first polarisation lies along b and the last along c, 90° apart.", "Up to 8 eV, the mean ε₂ has peaks of 15 at 1.1 eV, 4.5 at 2.8 eV, 7.0 at 4.8 eV and 6.1 at 7.1 eV.", "With the ions held, the mean permittivity is 11.03 in the static limit, for a long-wave index of 3.32 and a birefringence of 0.744. At 589 nm the mean refractive index is 2.03 (1.89 along b, 2.07 at 14° from a and 2.14 at 11° from c), with a birefringence of 0.251. That photon's energy lies above the direct gap, so the index there is the real part of a complex one, and can change fast with the wavelength. The mean index rises by 0.4860 from 656 to 486 nm, for an Abbe number of 2.2, which doesn't count, since the crystal absorbs at or near those wavelengths.", "Sunlight (AM1.5G) offers 61.1 mA/cm² above the band gap of 0.65 eV, of which a film 500 nm thick on a mirror, with no reflection at its front, absorbs 52.0 by direct transitions. With only the radiative loss of a perfect absorber with that gap, the film's efficiency would be 17.7%.", "The shift exceeds the gap that it corrects, so the strength of the absorption near the edge is uncertain. In a magnet one shift for all transitions is crude, and those within an ion's own shell, which colour many such crystals, are missing. With Bi, spin–orbit coupling could lower the edge by as much as 1.2 eV. If p, d or f levels of Bi and Ir form a band edge, spin–orbit coupling mixes them, which can brighten a weak or forbidden transition, though not one that parity forbids, and can shrink the spread between polarisations.", "HSE06 can hold up moments and open a false gap in a compound of a 4d or 5d metal that is really a metal, as many ruthenates and molybdates are.", "The remaining notes are on the crystal's structure and ground state.", "In r²SCAN, a gap as narrow as this crystal's is often half the real one, or less."], "on_the_method": {"known_error": "Our tests don't cover a spectrum that fails its checks."}}, "run_times": {"this_property": ["HSE06 single point with band energies, 2 runs (30 atoms, 24 k-points, spin-polarised): 3.6 min (bands at 6 k-points) and 5.4 min (bands at 10 k-points) on 16 vCPUs (AMD EPYC).", "PBEsol+U single point (30 atoms, 9 k-points, spin-polarised): 22 s on 4 vCPUs (AMD EPYC).", "HSE06 single point (30 atoms, 24 k-points, spin-polarised): 9.6 min on 16 vCPUs (AMD EPYC).", "r²SCAN single point with independent-particle optics, 2 runs (30 atoms, 96 k-points, spin-polarised): 2.8 min (1 k-point for the optics, 85 empty bands) and 85 min (145 empty bands) on 16 vCPUs (AMD EPYC).", "Together these used 28 vCPU-hours."]}}